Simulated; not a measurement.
{"formula": "CsCuMn2Cl8", "space_group": "P-3", "property": "Bader charges", "method": {"name": "r²SCAN+U+rVV10 (U = 1.7 eV on Mn), with Bader's analysis of the density", "program": "our DFT code", "known_error": "In our tests on over 100 crystals, our DFT code's and VASP's mean charges of an element differed by 0.01 e in the median, and by about 0.3 e at most, in perchlorates, where our DFT code's match a calculation with all the electrons."}, "notes": ["Sites are numbered by element in the order of the structure's list, and are given only where an element's atoms differ by 0.05 e or more.", "A Bader charge is not an oxidation state: in a salt it's usually smaller, and in an alloy it also counts how the atoms share the space.", "Our own script averages the atoms' charges, and gives any maximum of the density on a bond between two like atoms of a non-metal or metalloid to those atoms.", "The remaining notes are on the crystal's structure and ground state.", "r²SCAN binds monovalent Cu in halides too weakly against divalent Cu and the metal, by 0.3 to 0.5 eV for each Cu atom in our tests against measurement. So it makes the real CuCl, CuBr and CuI unstable, and halides with less Cu too stable.", "r²SCAN+U+rVV10 can choose the wrong magnetic order, or give one to a crystal that really has none."], "caution": "The crystal's structure or ground state is in some doubt; see the notes after the results.", "values": {"mean_charges_e": {"Cs": 0.88, "Cu": 1.11, "Mn": 1.45, "Cl": -0.61}, "charges_of_unlike_sites_e": {"Cl1": -0.68, "Cl2": -0.59}, "mean_basin_volumes_Å3": {"Cs": 35.3, "Cu": 9.6, "Mn": 13.3, "Cl": 29.0}}, "structure": {"cell": {"a": 6.274, "c": 8.903}, "sites": [["Cs", "1a", 0, 0, 0], ["Cu", "1b", 0, 0, 0.5], ["Mn", "2d", "1/3", "2/3", 0.279], ["Cl", "2d", "1/3", "2/3", 0.0223], ["Cl", "6g", -0.022, 0.2951, 0.3453]], "relaxed_in": "r²SCAN+U+rVV10 (U = 1.7 eV on Mn)", "starting_structure": "a calculated one from the Alexandria database"}, "ground_state": {"method": "r²SCAN+U+rVV10", "program": "our DFT code", "energy_above_hull_meV_per_atom": 83, "magnetic_order": "ferrimagnetic"}, "notes_on_the_results": {"notes": ["The remaining notes are on the crystal's structure and ground state.", "The crystal has moments on Cu, which has no U, and in our tests on such compounds so narrow a gap in r²SCAN+U+rVV10 was typically a seventh of HSE06's."]}, "run_times": {"this_property": ["Our DFT code, r²SCAN+U+rVV10 single point with Bader charges (12 atoms, 150 k-points, spin-polarised): 39 s on 16 vCPUs (Intel Xeon)."]}}